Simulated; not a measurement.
{"formula": "Y4Ru3Au", "space_group": "P4/mmm", "property": "orbital make-up of the electronic states", "method": {"name": "r²SCAN, with Löwdin's projections of the states", "program": "our DFT code", "known_error": "In our tests on 61 crystals, our DFT code and VASP agreed within 0.05 eV on a centre and 1 point on a share nine times in ten, but another choice of orbitals often changes a share by 10 to 60% of itself, and typically moves a centre by 0.1 eV, or by 0.3 for an early metal's d and 0.7 for a metal's p."}, "notes": ["Our DFT code projects the states on free atoms' orbitals, made orthogonal by Löwdin's method, and our own script averages over energy, so counts and shares are approximate.", "A shell's centre is the mean energy of the middle 80% of its filled states, over all its element's atoms, and its marks are the means around their 10% and 90% points. Its count includes its share of the bonds, so a formally empty shell has one too.", "Energies are from the Fermi level, and states are counted down to −12 eV, or −17 for Y 4d. A shell may have gaps between its marks, so its centre is a mean and needn't be a level. Weight in a distant band can pull a mark far out, and the centre too.", "Densities of states are of both spins, and are converged to about 5%, except beside narrow peaks and in dips. Those at the Fermi level are averaged over about 0.1 eV, so beside a steep edge they take in its tail.", "The rest of the states lies in shells that aren't named, such as most elements' outer s, or in no orbital, as between the atoms. Most metals' empty p shells aren't projected on, so their neighbours' counts and shares take in part of that weight.", "The d shell of Y is wide enough to take in part of the neighbours' states, so its weight in the filled states and at the Fermi level can be too high.", "These states are calculated without spin–orbit coupling, which would split Au 5d."], "caution": "The crystal's structure or ground state is in some doubt; see the notes after the results.", "structure": {"cell": {"a": 4.857, "c": 6.895}, "sites": [["Y", "4i", 0, 0.5, 0.2418], ["Ru", "1a", 0, 0, 0], ["Ru", "1b", 0, 0, 0.5], ["Ru", "1c", 0.5, 0.5, 0], ["Au", "1d", 0.5, 0.5, 0.5]], "relaxed_in": "r²SCAN", "starting_structure": "a calculated one from the Alexandria database"}, "values": {"filled_shells": {"Y 4d": {"electrons_per_atom": 2.1, "centre_eV": -1.91, "lower_mark_eV": -4.3, "upper_mark_eV": -0.5}, "Ru 4d": {"electrons_per_atom": 7.5, "centre_eV": -1.48, "lower_mark_eV": -2.6, "upper_mark_eV": -0.7}, "Au 5d": {"electrons_per_atom": 9.5, "centre_eV": -5.12, "lower_mark_eV": -5.3, "upper_mark_eV": -4.5}}, "states_at_the_fermi_level_per_eV_per_atom": 0.46, "mean_states_per_eV_per_atom_in_ranges_from_the_fermi_level": {"−1.5 to 0 eV": 1.52, "−0.3 to 0 eV": 0.49, "0 to 0.3 eV": 0.34, "0 to 1.5 eV": 0.46}, "shares_at_the_fermi_level_percent": {"Y 4d": 38, "Ru 4d": 35, "Au 5d": 3, "the rest": 24}, "states_at_the_fermi_level_per_eV_per_atom_of_its_element": {"Y 4d": 0.35, "Ru 4d": 0.43, "Au 5d": 0.095}}, "ground_state": {"method": "r²SCAN", "program": "our DFT code", "energy_above_hull_meV_per_atom": 19, "magnetic_order": "none"}, "notes_on_the_results": {"notes": ["Within 1.5 eV of the Fermi level the density of states, per eV and atom and averaged over about 0.1 eV, is highest (2.97) at −1.40 eV. It stays above half of that from −1.68 to −0.68 eV, which reaches beyond those 1.5 eV. Within 1.5 eV of the Fermi level it is lowest (0.29) at +0.20 eV.", "The remaining notes are on the crystal's structure and ground state.", "Another structure of this formula, one built by analogy with a form of Y₄AuZn₃, in space group P4/mmm too but with its atoms arranged differently, lies 14 meV per atom below the crystal."]}, "run_times": {"this_property": ["Our DFT code, r²SCAN single point with density of states (8 atoms, 320 k-points, 1,960-point k-mesh for the density of states): 21 s on 16 vCPUs (Intel Xeon)."]}}